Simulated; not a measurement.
{"material": "TiAl(101) on CaTiO₃(001) (orthorhombic perovskite structure)", "family": "metal films on oxides and halides", "design": {"metal": "TiAl(101)", "substrate": "CaTiO3(001)"}, "interface": "TiAl(101) on CaTiO₃(001) (orthorhombic perovskite structure)", "metal_structure": "L1₀", "model": "A clean film on a clean face, at 0 K. It is strained to a common cell with at least six of its atoms to a layer, and never to a smaller one or a multiple of that, even where the two lattices match, so it usually meets the face at many different sites. The work of adhesion is the work to part them, or twice the metal's surface energy if that is less. The contact angle follows from it by the Young–Dupré equation.", "method": "r²SCAN+rVV10 with PAW at 450 eV, in the DFT code. The learned potential PET-MAD searched for the face's reconstruction and the film's placing, and DFT relaxed the lowest that it found, with the ceramic's lower half held and the film's outer layers rigid. There is no dipole correction. Each material's crystal and surface energy, and an insulator's band edges, were calculated once beforehand, and aren't among this design's timed runs.", "check_against_measurements": {"summary": "The work of adhesion was compared with published wetting, mostly read at second hand (Harding 1970, Ogino 1973, Li 1992, Gladkikh 2015, and others). Nearly all is of liquid drops, whose works were divided by 0.78, the median ratio of the liquids' measured tensions to the calculated surface energies. On 46 pairs, changes were 0.73 J/m² off, against 0.84 for predicting none, but changes of substrate alone were no better than predicting none, and Fe, Co and Ni on silica came out about 1 J/m² too low. So the least change is supported only for a change of metal. A single contact angle, fitted to all pairs, does better, at 0.60. Pairs that reacted in the laboratory were left out, though some are allowed here, such as Ti on MgO. The angle was not scored, and the height and the barrier are unchecked. Three pairs that were found later, on Y₂O₃ and BaTiO₃, were missed by 0.4 to 0.6 J/m², and leave those figures nearly as they are. Only 16 of the listed crystals were compared, so the rest are unchecked, as are films of Sb, Bi and compounds.", "properties": {"work of adhesion": {"bar": "missed, with an error in a change of 0.73 J/m² where at most 0.45 was allowed, and 73% of signs right where 80% were needed", "least_change_taken_as_resolved": "0.8 J/m²"}}, "failed": {"a work of adhesion's change between two substrates": "an error in a change of 0.68 J/m², against a bar of 0.45 and 0.60 for predicting no change"}}, "warnings": ["A barrier below about 1 eV may be no barrier at all, since r²SCAN's Fermi level stops near its own conduction edge, which lies up to 0.8 eV below HSE06's.", "There is no Hubbard U, and no spin unless the metal is a magnet, so electrons that pass to the oxide's cations are poorly described.", "The film is perfectly ordered, and none of its elements is let gather at a face. Its contact angle is only formal."], "caution": "Some of these results are doubtful; see the notes after them.", "work_of_adhesion_J_per_m2": 1.91, "work_to_part_J_per_m2": 1.91, "work_to_part_before_sides_relax_J_per_m2": 4.5, "work_to_part_by_PET_MAD_J_per_m2": 1.47, "given_back_as_sides_relax_J_per_m2": {"film": 0.29, "ceramic": 2.3}, "contact_angle_degrees": 94, "metal_surface_energy_J_per_m2": 2.05, "ceramic_surface_energy_mean_of_both_faces_J_per_m2": 1.35, "first_layer_above_highest_ceramic_atom_angstrom": 1.19, "first_layer_to_nearest_ceramic_atom": {"Al–O": {"least_angstrom": 1.83, "mean_angstrom": 2.51, "film_atoms": 6, "film_atoms_near_the_least": 3, "near_means_within_angstrom": 0.35}, "Al–Ca": {"least_angstrom": 3.04, "mean_angstrom": 3.35, "film_atoms": 6, "film_atoms_near_the_least": 3, "near_means_within_angstrom": 0.35}, "Al–Ti": {"least_angstrom": 2.97, "mean_angstrom": 3.22, "film_atoms": 6, "film_atoms_near_the_least": 4, "near_means_within_angstrom": 0.35}, "Ti–O": {"least_angstrom": 2.07, "mean_angstrom": 2.15, "film_atoms": 6, "film_atoms_near_the_least": 6, "near_means_within_angstrom": 0.35}, "Ti–Ca": {"least_angstrom": 2.9, "mean_angstrom": 3.4, "film_atoms": 6, "film_atoms_near_the_least": 2, "near_means_within_angstrom": 0.35}, "Ti–Ti": {"least_angstrom": 2.68, "mean_angstrom": 3.37, "film_atoms": 6, "film_atoms_near_the_least": 3, "near_means_within_angstrom": 0.35}}, "in_the_top_angstrom_of_a_cell_of_the_bare_face": "4 O, 2 Ca and 2 Ti", "area_angstrom2": 82.7, "film_principal_strains": [0.0282, -0.0316], "angle_as_laid_between_film_shortest_in_plane_bond_and_face_shortest_repeat_degrees": 0.0, "k_mesh": [5, 2, 1], "electron_barrier_with_HSE06_edges_eV": -0.05, "ceramic_HSE06_gap_on_its_mesh_eV": 3.94, "barrier_range_over_the_middle_atoms_eV": 1.19, "barrier_definition": "The bulk's HSE06 conduction edge, lined up on the electrostatic potential at the slab's middle atoms, less the slab's r²SCAN+rVV10 Fermi level. The range is the span of those atoms' line-ups. That span is between single sites of a thin, relaxed slab, and isn't the mean's error. In 173 test designs the innermost atoms alone moved the mean by at most about 0.25 eV.", "bulk_HSE06_and_r2SCAN_edges_seconds_on_16_CPUs": 83, "crystals": ["CaTiO₃ is indexed in Pnma, with a = 5.435 Å, b = 7.608 Å, c = 5.350 Å, as DFT relaxed it. It started from the Crystallography Open Database's entry 1567488, which PET-MAD relaxed first.", "TiAl is indexed in P4/mmm, with a = 2.806 Å, c = 4.057 Å, as DFT relaxed it. It started from the Materials Project's entry mp-1953, which PET-MAD relaxed first."], "structure_relaxed_by_PET_MAD": {"cell_angstrom": [[5.435, 0.0, 0.0], [0.0, 15.216, 0.0], [0.0, 0.0, 29.598]], "elements": ["O", "O", "O", "O", "O", "O", "Ca", "Ca", "Ti", "Ti", "Ti", "Ti", "Ca", "Ca", "O", "O", "O", "O", "O", "O", "O", "O", "O", "O", "O", "O", "Ca", "Ca", "Ti", "Ti", "Ti", "Ti", "Ca", "Ca", "O", "O", "O", "O", "O", "O", "O", "O", "O", "O", "O", "O", "Ca", "Ca", "Ti", "Ti", "Ti", "Ti", "Ca", "Ca", "O", "O", "O", "O", "O", "O", "O", "O", "O", "O", "O", "O", "Ca", "Ca", "Ti", "Ti", "Ti", "Ti", "Ca", "Ca", "O", "O", "O", "O", "O", "O", "Ti", "Ti", "Ti", "Ti", "Ti", "Ti", "Al", "Al", "Al", "Al", "Al", "Al", "Ti", "Ti", "Ti", "Ti", "Ti", "Ti", "Al", "Al", "Al", "Al", "Al", "Al", "Ti", "Ti", "Ti", "Ti", "Ti", "Ti", "Al", "Al", "Al", "Al", "Al", "Al", "Ti", "Ti", "Ti", "Ti", "Ti", "Ti", "Al", "Al", "Al", "Al", "Al", "Al"], "positions_angstrom": [[4.517, 3.744, 5.5], [4.517, 11.352, 5.5], [4.517, 0.058, 5.5], [4.517, 7.666, 5.5], [2.549, 5.705, 5.98], [2.549, 13.313, 5.98], [0.227, 1.901, 6.401], [0.227, 9.509, 6.401], [3.031, 15.163, 6.432], [3.031, 7.555, 6.432], [3.031, 3.855, 6.432], [3.031, 11.463, 6.432], [0.188, 5.705, 6.199], [0.188, 13.313, 6.199], [2.591, 1.901, 6.447], [2.591, 9.509, 6.447], [1.121, 3.99, 7.495], [1.121, 11.598, 7.495], [1.121, 7.42, 7.495], [1.121, 15.028, 7.495], [3.794, 4.058, 8.058], [3.794, 11.666, 8.058], [3.794, 7.352, 8.058], [3.794, 14.96, 8.058], [5.297, 1.902, 8.684], [5.297, 9.509, 8.684], [2.568, 5.705, 9.132], [2.568, 13.313, 9.132], [0.14, 0.014, 9.054], [0.14, 7.622, 9.054], [0.14, 3.789, 9.054], [0.14, 11.397, 9.054], [2.972, 1.901, 9.134], [2.972, 9.509, 9.134], [0.127, 5.705, 9.452], [0.127, 13.313, 9.452], [1.579, 3.496, 10.22], [1.579, 11.104, 10.22], [1.579, 0.308, 10.22], [1.579, 7.916, 10.22], [4.315, 3.551, 10.725], [4.333, 11.148, 10.742], [4.314, 0.262, 10.72], [4.334, 7.867, 10.743], [2.799, 5.715, 11.48], [2.81, 13.304, 11.46], [0.228, 1.907, 11.704], [0.204, 9.515, 11.815], [2.762, 0.007, 11.763], [2.771, 7.623, 11.777], [2.762, 3.789, 11.776], [2.762, 11.4, 11.782], [5.301, 5.737, 11.759], [5.295, 13.263, 11.75], [2.597, 1.898, 12.147], [2.634, 9.509, 12.118], [1.173, 4.11, 12.968], [1.17, 11.608, 13.036], [1.177, 7.417, 13.059], [1.168, 14.888, 12.949], [3.815, 4.039, 13.454], [3.853, 11.676, 13.463], [3.861, 7.348, 13.466], [3.803, 14.962, 13.446], [5.351, 1.892, 14.075], [5.157, 9.512, 14.452], [2.474, 5.701, 14.305], [2.464, 13.311, 14.334], [-0.062, 15.243, 14.397], [-0.057, 7.552, 14.579], [-0.055, 3.773, 14.446], [-0.065, 11.494, 14.582], [2.745, 1.903, 14.389], [2.777, 9.503, 14.337], [5.673, 5.64, 15.029], [5.656, 13.383, 15.039], [1.502, 3.393, 15.875], [1.486, 10.873, 15.846], [1.521, 0.362, 15.839], [1.474, 8.18, 15.897], [5.359, 9.573, 16.662], [5.446, 4.642, 17.002], [5.526, 14.424, 16.994], [8.015, 9.597, 17.24], [8.166, 4.379, 17.257], [8.23, 14.715, 17.226], [6.842, 6.975, 17.305], [6.8, 1.874, 17.094], [6.884, 12.084, 17.292], [4.064, 7.044, 17.209], [4.187, 1.941, 17.226], [4.075, 12.04, 17.23], [5.479, 6.035, 19.473], [5.488, 0.946, 19.43], [5.494, 11.086, 19.448], [8.211, 6.074, 19.487], [8.195, 1.044, 19.45], [8.206, 11.108, 19.532], [6.812, 8.6, 19.476], [6.823, 3.53, 19.466], [6.855, 13.681, 19.483], [4.124, 8.596, 19.422], [4.142, 3.526, 19.47], [4.138, 13.651, 19.447], [5.488, 7.653, 21.79], [5.488, 2.582, 21.79], [5.488, 12.725, 21.79], [8.206, 7.653, 21.79], [8.206, 2.582, 21.79], [8.206, 12.725, 21.79], [6.847, 10.189, 21.79], [6.847, 5.117, 21.79], [6.847, 15.261, 21.79], [4.13, 10.189, 21.79], [4.13, 5.117, 21.79], [4.13, 15.261, 21.79], [5.488, 9.295, 24.098], [5.488, 4.223, 24.098], [5.488, 14.367, 24.098], [8.206, 9.295, 24.098], [8.206, 4.223, 24.098], [8.206, 14.367, 24.098], [6.847, 6.759, 24.098], [6.847, 1.687, 24.098], [6.847, 11.831, 24.098], [4.13, 6.759, 24.098], [4.13, 1.687, 24.098], [4.13, 11.831, 24.098]]}, "structure_relaxed_by_DFT": {"cell_angstrom": [[5.435, 0.0, 0.0], [0.0, 15.216, 0.0], [0.0, 0.0, 29.598]], "elements": ["O", "O", "O", "O", "O", "O", "Ca", "Ca", "Ti", "Ti", "Ti", "Ti", "Ca", "Ca", "O", "O", "O", "O", "O", "O", "O", "O", "O", "O", "O", "O", "Ca", "Ca", "Ti", "Ti", "Ti", "Ti", "Ca", "Ca", "O", "O", "O", "O", "O", "O", "O", "O", "O", "O", "O", "O", "Ca", "Ca", "Ti", "Ti", "Ti", "Ti", "Ca", "Ca", "O", "O", "O", "O", "O", "O", "O", "O", "O", "O", "O", "O", "Ca", "Ca", "Ti", "Ti", "Ti", "Ti", "Ca", "Ca", "O", "O", "O", "O", "O", "O", "Ti", "Ti", "Ti", "Ti", "Ti", "Ti", "Al", "Al", "Al", "Al", "Al", "Al", "Ti", "Ti", "Ti", "Ti", "Ti", "Ti", "Al", "Al", "Al", "Al", "Al", "Al", "Ti", "Ti", "Ti", "Ti", "Ti", "Ti", "Al", "Al", "Al", "Al", "Al", "Al", "Ti", "Ti", "Ti", "Ti", "Ti", "Ti", "Al", "Al", "Al", "Al", "Al", "Al"], "positions_angstrom": [[4.517, 3.744, 5.5], [4.517, 11.352, 5.5], [4.517, 0.058, 5.5], [4.517, 7.666, 5.5], [2.549, 5.705, 5.98], [2.549, 13.313, 5.98], [0.227, 1.901, 6.401], [0.227, 9.509, 6.401], [3.031, 15.163, 6.432], [3.031, 7.555, 6.432], [3.031, 3.855, 6.432], [3.031, 11.463, 6.432], [0.188, 5.705, 6.199], [0.188, 13.313, 6.199], [2.591, 1.901, 6.447], [2.591, 9.509, 6.447], [1.121, 3.99, 7.495], [1.121, 11.598, 7.495], [1.121, 7.42, 7.495], [1.121, 15.028, 7.495], [3.794, 4.058, 8.058], [3.794, 11.666, 8.058], [3.794, 7.352, 8.058], [3.794, 14.96, 8.058], [5.297, 1.902, 8.684], [5.297, 9.509, 8.684], [2.568, 5.705, 9.132], [2.568, 13.313, 9.132], [0.14, 0.014, 9.054], [0.14, 7.622, 9.054], [0.14, 3.789, 9.054], [0.14, 11.397, 9.054], [2.972, 1.901, 9.134], [2.972, 9.509, 9.134], [0.127, 5.705, 9.452], [0.127, 13.313, 9.452], [1.579, 3.496, 10.22], [1.579, 11.104, 10.22], [1.579, 0.308, 10.22], [1.579, 7.916, 10.22], [4.323, 3.544, 10.708], [4.342, 11.139, 10.73], [4.321, 0.262, 10.704], [4.344, 7.868, 10.731], [2.803, 5.712, 11.473], [2.817, 13.299, 11.457], [0.246, 1.904, 11.676], [0.205, 9.51, 11.824], [2.773, 0.013, 11.754], [2.774, 7.626, 11.753], [2.771, 3.78, 11.761], [2.768, 11.393, 11.76], [5.294, 5.738, 11.754], [5.287, 13.254, 11.747], [2.605, 1.896, 12.139], [2.655, 9.505, 12.105], [1.174, 4.111, 12.951], [1.166, 11.591, 13.026], [1.179, 7.416, 13.051], [1.155, 14.874, 12.914], [3.823, 4.037, 13.457], [3.852, 11.679, 13.466], [3.874, 7.329, 13.46], [3.798, 14.977, 13.454], [5.378, 1.893, 14.023], [5.165, 9.5, 14.418], [2.472, 5.705, 14.232], [2.462, 13.314, 14.285], [-0.032, 15.256, 14.36], [-0.06, 7.541, 14.553], [-0.036, 3.757, 14.411], [-0.062, 11.483, 14.551], [2.784, 1.895, 14.369], [2.778, 9.509, 14.315], [5.706, 5.624, 14.997], [5.645, 13.387, 14.971], [1.491, 3.342, 15.895], [1.483, 10.841, 15.826], [1.531, 0.35, 15.785], [1.451, 8.19, 15.912], [5.325, 9.554, 16.656], [5.465, 4.6, 16.952], [5.515, 14.399, 16.94], [7.977, 9.563, 17.205], [8.177, 4.364, 17.196], [8.212, 14.679, 17.189], [6.835, 6.924, 17.237], [6.808, 1.826, 17.064], [6.887, 12.058, 17.238], [4.068, 7.015, 17.172], [4.187, 1.894, 17.171], [4.067, 12.017, 17.188], [5.459, 6.041, 19.422], [5.504, 0.982, 19.359], [5.492, 11.097, 19.399], [8.186, 6.123, 19.45], [8.207, 1.067, 19.411], [8.202, 11.112, 19.499], [6.797, 8.598, 19.447], [6.831, 3.544, 19.426], [6.846, 13.681, 19.424], [4.106, 8.608, 19.373], [4.14, 3.534, 19.418], [4.137, 13.666, 19.398], [5.48, 7.687, 21.738], [5.48, 2.615, 21.738], [5.48, 12.759, 21.738], [8.197, 7.687, 21.738], [8.197, 2.615, 21.738], [8.197, 12.759, 21.738], [6.838, 10.223, 21.738], [6.838, 5.151, 21.738], [6.838, 15.295, 21.738], [4.121, 10.223, 21.738], [4.121, 5.151, 21.738], [4.121, 15.295, 21.738], [5.48, 9.328, 24.046], [5.48, 4.256, 24.046], [5.48, 14.4, 24.046], [8.197, 9.328, 24.046], [8.197, 4.256, 24.046], [8.197, 14.4, 24.046], [6.838, 6.792, 24.046], [6.838, 1.72, 24.046], [6.838, 11.864, 24.046], [4.121, 6.792, 24.046], [4.121, 1.72, 24.046], [4.121, 11.864, 24.046]]}, "notes_on_the_results": {"known_limit": "The size of a negative barrier is unsure. Such a value says only that this method finds no barrier, with r²SCAN+rVV10's Fermi level above even HSE06's bulk conduction edge. Electrons can then enter the ceramic and bend its bands over 1 to 3 nm, so the value depends on the depth at which it's read, which here is the middle of a thin slab. On TiO₂ and titanates, and less so on NaTaO₃ and WO₃, a negative value may come more from the line-up than from bending, as it depends on which atoms place the edge. Which atoms place the edge correctly wasn't established.", "warnings": ["The ceramic's top, from which the height is taken, is at its highest O, and 0.52 Å above the bare face's. Of the atoms in its outer 1 Å, 4 of 8 O have risen by 0.39 to 0.52 Å, 1 of 8 O has sunk by 0.42 Å and 4 of 4 Ca have sunk by 0.12 to 0.47 Å. The rest have kept their heights within 0.1 Å."]}, "run_times": ["search of a film's placings with PET-MAD (128 atoms): 221 s on 16 vCPUs (AMD EPYC).", "r²SCAN+rVV10 relaxation of a slab, 5 runs (48 to 128 atoms): 59 to 1,696 s each on 16 vCPUs (AMD EPYC, Intel Xeon).", "r²SCAN+rVV10 levels of a slab (128 atoms): 127 s on 16 vCPUs (AMD EPYC)."]}